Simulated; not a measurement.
{"formula": "HfZr5", "space_group": "P6/mmm", "property": "phonon-limited electrical resistivity", "method": {"name": "Harmonic phonons and their coupling to the electrons by linear response in PBEsol, with spin–orbit coupling, and then the Boltzmann equation, whose result our own script scales to the converged plasma energy", "program": "dft", "known_error": "In our tests on 16 heavy metals it gave 0.6 to 1.3 times the measured resistivities, and typically 0.85 times."}, "notes": ["Hf and Zr are ordered here on sites with like surroundings, over which a real sample may mix them at random. The resistivity is the ordered model's. Scattering by disorder is left out, and can far outweigh the phonons', so the disordered alloy's may be many times higher.", "The mesh of phonons stands for a supercell 12 Å wide. The electrons' smearing of 0.4 eV, with which the phonons were calculated, can hide a weak charge-density wave. For the sums over the Fermi surface, the phonons and their coupling were interpolated onto a much denser mesh.", "The resistivity that is given without an axis is the inverse of the conductivity's mean over directions, the mean free path is a mean too, and the plasma energy a root mean square.", "In our tests on 19 superconductors, which were without spin–orbit coupling, λ in PBEsol missed the value inferred from experiment by a factor of 1.4 on average.", "It's in PBEsol since we don't run r²SCAN's linear response with spin–orbit coupling."], "caution": "Some of these results are doubtful; see the notes after them.", "structure": {"cell": {"a": 5.026, "c": 6.282}, "sites": [["Hf", "1a", 0, 0, 0], ["Zr", "1b", 0, 0, 0.5], ["Zr", "4h", "1/3", "2/3", 0.2486]], "relaxed_in": "r²SCAN", "starting_structure": "a calculated one from the Alexandria database"}, "values": {"resistivity_300K_microohm_cm": 37, "resistivity_by_axis_300K_microohm_cm": {"a": 38, "c": 36}, "resistivity_rise_300K_percent_per_K": 0.35, "resistivity_77K_microohm_cm": 6.5, "resistivity_of_8nm_wire_along_best_of_three_axes_300K_microohm_cm": 51, "current_weighted_mean_free_path_300K_nm": 4.1, "drude_lifetime_300K_fs": 8.5, "electronic_thermal_conductivity_by_wiedemann_franz_300K_W_per_m_K": 20, "plasma_energy_eV": 3.9, "plasma_energy_by_axis_eV": {"a": 3.9, "c": 4.0}, "root_mean_square_fermi_speed_1e6_m_per_s": 0.42, "states_of_both_spins_at_fermi_level_per_eV_per_atom": 0.74, "electron_phonon_coupling_lambda": 0.47, "transport_electron_phonon_coupling": 0.47, "phonon_energy_below_which_half_of_the_transport_coupling_lies_meV": 14, "phonon_energy_below_which_half_of_the_resistivity_at_77K_lies_meV": 13}, "ground_state": {"method": "r²SCAN", "program": "dft", "energy_above_hull_meV_per_atom": 1, "magnetic_order": "none"}, "notes_on_the_results": {"notes": ["The values aren't for the structure given, but for the one to which it relaxes again in PBEsol without spin–orbit coupling, where its volume is 3.9% smaller.", "In μΩ cm, the resistivity is 1207 times the transport coupling, λ_tr, over the square of the plasma energy in eV, times 0.97 for how fully 300 K excites the phonons, and times 1.05 for the rest: the current favours the states that scatter least, and the bands change within kT of the Fermi level. The rise with temperature and the value at 77 K are by Ziman's formula, which at 77 K lay 10 to 80% above the full Boltzmann equation in our tests.", "The wire is a square one along c, the best of three directions at right angles, whose walls scatter every electron diffusely. Wires in other directions may differ: in our two tests on cubic metals, they gave up to 7% more in NiAl, and about twice as much in ReO₃.", "The mean free path isn't scaled to the converged plasma energy, and its convergence with the mesh for the Fermi surface wasn't checked. With an eighth of the points on the mesh for the Fermi surface, the resistivity comes out within 1%, and the wire's differs by 1%. The full mesh's density of states is within 3% of the converged one. The phonons' own mesh wasn't refined. At q = (0.5, 0, 0) and q = (0.5, 0, 0.5) in the reciprocal axes of the cell that is given, where a distortion would double the primitive cell, the phonons are merely interpolated, so an instability there could be missed."]}, "run_times": {"this_property": ["PBEsol single point, 2 runs (6 atoms): 5 s (100 k-points) and 13 s (800 k-points) on 4 vCPUs (Intel Xeon).", "PBEsol relaxation (6 atoms, 384 k-points, 6 steps): 16 s on 4 vCPUs (Intel Xeon).", "PBEsol+SOC DFPT electron–phonon coupling with its ground state, Boltzmann resistivity and Eliashberg equations (6 atoms, 486 k-points, 18-point q-mesh, 9,216-point fine k- and q-mesh): 15 min on 60 vCPUs (Intel Xeon).", "Together these used 15 vCPU-hours."]}}